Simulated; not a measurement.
{"formula": "CsCeMnO3", "space_group": "Cmcm", "property": "orbital make-up of the electronic states", "method": {"name": "r²SCAN+U (U = 1 eV on Ce and 1.7 eV on Mn), with Löwdin's projections of the states", "program": "dft", "known_error": "We haven't tested it with a U on an f shell, and without a U another choice of orbitals often changes a share by 10 to 60% of itself, and typically moves a centre by 0.1 eV, or by 0.3 for an early metal's d and 0.7 for a metal's p."}, "notes": ["The DFT code projects the states on free atoms' orbitals, made orthogonal by Löwdin's method, and our own script averages over energy, so counts and shares are approximate.", "A shell's centre is the mean energy of the middle 80% of its filled states, over all its element's atoms, and its marks are the means around their 10% and 90% points. Its count includes its share of the bonds, so a formally empty shell has one too.", "What a shell has below the lowest energy that is counted, as in the 2s bands of N, O and F, is left out, so its count can be short.", "Energies are from the valence-band top, and states are counted down to −12 eV, or −17 for Cs 5p. A shell may have gaps between its marks, so its centre is a mean and needn't be a level. Weight in a distant band can pull a mark far out, and the centre too.", "The U lowers the filled states of the shell that it acts on and raises the empty ones, so these figures depend on its size.", "The shares of the highest filled and the lowest empty state are means over any states that are degenerate with them. Those within 0.3 eV can differ, since a flatter band nearby can outweigh that state.", "The empty d shell of Cs isn't projected on, so the other atoms' shares take in part of that weight.", "The d shell of Ce is wide enough to take in part of the neighbours' states, so its weight in the filled states can be too high.", "These states are calculated without spin–orbit coupling, which would split Ce 4f and Cs 5p.", "The remaining notes are on the crystal's structure and ground state.", "In our tests on oxides, the gap in r²SCAN with a U missed measured ones by 0.5 eV on average, and was about as often too wide as too narrow.", "r²SCAN+U can choose the wrong magnetic order, or give one to a crystal that really has none."], "caution": "Some of these results are doubtful; see the notes after them.", "structure": {"cell": {"a": 3.739, "b": 13.308, "c": 9.816}, "sites": [["Cs", "4c", 0, 0.2718, 0.25], ["Ce", "4a", 0, 0, 0], ["Mn", "4c", 0, 0.5462, 0.25], ["O", "4c", 0, 0.969, 0.25], ["O", "8f", 0, 0.397, 0.5637]], "relaxed_in": "r²SCAN+U (U = 1 eV on Ce and 1.7 eV on Mn)", "starting_structure": "a calculated one from the Open Quantum Materials Database"}, "values": {"filled_shells": {"Cs 5p": {"electrons_per_atom": 5.9, "centre_eV": -10.32, "lower_mark_eV": -10.9, "upper_mark_eV": -9.9}, "Ce 5d": {"electrons_per_atom": 1.3, "centre_eV": -4.73, "lower_mark_eV": -6.2, "upper_mark_eV": -3.2}, "Ce 4f": {"electrons_per_atom": 1.2, "centre_eV": -0.41, "lower_mark_eV": -3.5, "upper_mark_eV": 0.0}, "Mn 3d": {"electrons_per_atom": 5.2, "centre_eV": -4.45, "lower_mark_eV": -6.0, "upper_mark_eV": -2.1}, "O 2p": {"electrons_per_atom": 5.0, "centre_eV": -4.21, "lower_mark_eV": -5.8, "upper_mark_eV": -2.6}}, "shares_within_0.3_eV_of_the_valence_band_top_percent": {"Ce 4f": 98, "Mn 3d": 1, "O 2p": 1, "the rest": 1}, "shares_within_0.3_eV_of_the_conduction_band_bottom_percent": {"Mn 3d": 6, "O 2p": 4, "Ce 5d": 3, "the rest": 87}, "shares_of_the_highest_filled_state_percent": {"Ce 4f": 99, "Mn 3d": 1}, "shares_of_the_lowest_empty_state_percent": {"Mn 3d": 5, "Ce 5d": 2, "O 2p": 2, "the rest": 91}}, "ground_state": {"method": "r²SCAN+U", "program": "dft", "energy_above_hull_meV_per_atom": 66, "magnetic_order": "antiferromagnetic"}, "notes_on_the_results": {"notes": ["The highest energy at which Cs 5p holds most of the states is −9.59 eV, and the next band begins 3.15 eV above that.", "The rest of the states lies in shells that aren't named, such as most elements' outer s, or in no orbital, as between the atoms. At the conduction-band bottom it is so large that the named shells are a poor description. Most metals' empty p shells aren't projected on, so their neighbours' counts and shares take in part of that weight.", "The remaining notes are on the crystal's structure and ground state.", "The electrons with a U may settle in several states, and this is the lowest that a search found in this cell."]}, "run_times": {"this_property": ["r²SCAN+U single point with density of states (24 atoms, 48 k-points, 432-point k-mesh for the density of states, spin-polarised): 5.3 min on 16 vCPUs (Intel Xeon)."]}}